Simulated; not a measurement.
{"material": "amorphous As₉S₈₅Se₆", "nominal_atomic_percent": {"As": 9.0, "S": 85.0, "Se": 6.0}, "how_its_cells_were_made": "A learned potential (a NEP) cooled 6 melts of about 100 atoms (starting temperature 1200 K) at 0.7 K/ps, under 0.3 GPa, and another, PET-MAD, annealed them. VASP, in r²SCAN+rVV10 without spin, then relaxed each glass's atoms and volume at 0 K. The melts were cooled under a load, which was chosen to bring six trial glasses near their measured densities. So fast a quench leaves more disorder than a real glass has, and the composition may really crystallise or unmix.", "cell": "Number 3 of 6. One cell's values scatter about the glass's.", "atoms_in_the_cell": {"As": 10, "S": 87, "Se": 6}, "structure": {"method": "A learned potential's quench, last relaxed in r²SCAN+rVV10 by our DFT code.", "cubic_cell_side_angstrom": 14.104, "positions_angstrom": {"As": [[4.83, 12.65, 6.67], [8.14, 0.6, 10.56], [3.74, 2.37, 4.07], [0.33, 13.82, 7.66], [9.43, 4.64, 4.51], [0.56, 12.56, 10.86], [9.36, 2.58, 13.15], [8.54, 11.7, 12.89], [13.37, 8.02, 8.1], [5.27, 2.04, 1.35]], "S": [[2.59, 3.46, 13.43], [8.72, 2.77, 1.22], [10.68, 11.44, 13.65], [4.73, 13.99, 11.0], [4.6, 3.11, 13.5], [11.9, 4.81, 2.25], [7.12, 8.85, 4.96], [1.95, 3.85, 4.03], [8.98, 9.2, 8.41], [0.94, 13.04, 1.05], [13.84, 7.25, 13.96], [13.18, 10.88, 2.86], [7.01, 1.07, 5.88], [12.12, 6.22, 13.31], [3.71, 6.49, 5.58], [4.43, 8.05, 6.7], [7.33, 5.16, 11.67], [11.01, 9.43, 13.72], [8.83, 12.5, 7.84], [12.86, 11.86, 4.63], [13.69, 10.46, 11.09], [1.14, 6.08, 0.7], [9.76, 11.97, 3.06], [3.04, 4.8, 10.2], [13.11, 13.63, 0.74], [0.09, 6.84, 4.92], [7.68, 12.96, 0.58], [5.0, 8.64, 12.97], [12.57, 2.83, 1.83], [12.4, 10.09, 8.08], [4.09, 11.82, 13.36], [6.73, 5.89, 0.76], [12.55, 8.94, 2.69], [5.44, 9.6, 11.18], [6.18, 12.37, 4.89], [12.86, 14.09, 12.86], [7.93, 11.63, 2.14], [2.25, 12.06, 9.36], [13.53, 3.09, 11.93], [3.5, 6.79, 9.99], [2.25, 10.97, 12.96], [10.23, 12.38, 6.35], [1.46, 8.6, 7.99], [3.02, 13.52, 5.55], [5.37, 3.56, 3.05], [7.8, 5.01, 9.64], [5.02, 6.6, 1.31], [9.08, 4.83, 12.61], [6.47, 7.93, 6.67], [6.51, 9.09, 0.24], [11.86, 6.99, 11.39], [13.58, 5.04, 9.31], [0.29, 1.42, 12.59], [2.41, 5.5, 13.25], [3.25, 3.83, 8.38], [1.43, 8.37, 4.27], [1.89, 8.06, 9.96], [8.46, 8.71, 10.35], [10.81, 3.42, 7.27], [3.29, 1.28, 2.12], [9.67, 13.37, 4.61], [10.03, 1.75, 10.0], [14.08, 1.26, 4.87], [9.34, 6.81, 3.88], [9.72, 1.06, 1.81], [5.47, 0.7, 7.22], [11.93, 10.41, 10.06], [9.58, 5.01, 6.77], [11.34, 1.69, 2.96], [9.57, 13.26, 11.59], [13.1, 13.45, 9.38], [1.24, 11.02, 0.65], [12.79, 7.94, 5.87], [3.96, 13.83, 12.9], [7.76, 10.73, 7.79], [2.24, 11.79, 4.81], [6.26, 0.22, 4.2], [7.91, 7.72, 14.08], [6.81, 3.4, 8.85], [11.71, 4.89, 4.25], [12.86, 0.76, 6.43], [7.38, 7.37, 3.56], [9.9, 1.72, 7.91], [6.48, 8.15, 10.16], [7.41, 1.8, 12.34], [11.64, 5.55, 9.98], [3.09, 7.31, 3.77]], "Se": [[13.58, 2.9, 9.64], [5.24, 4.31, 7.56], [0.99, 3.08, 5.81], [0.43, 11.27, 6.03], [3.04, 0.03, 9.56], [10.56, 8.79, 1.69]]}}, "density": {"method": "The volume that VASP's r²SCAN+rVV10 gave after the learned potential's quench.", "known_error": "It was about 4% under the measured density in 32 chalcogenide glasses and films.", "g_per_cm3": 2.37}, "thermal_conductivity": {"method": "Calculated by the harmonic theory of Allen and Feldman, in r²SCAN+rVV10 without spin, by our plane-wave PAW DFT code. That relaxed the cell's atoms again at its volume, to 0.003 eV/Å, and found its force constants by perturbation theory, at 300 eV and Γ. They were interpolated to 4×4×4 wavevectors. The long-ranged forces of the Born charges are left out in this cell, where the filled and empty levels at that k-point, which may be a defect's, lie within 0.5 eV, and the levels there are smeared by 0.05 eV. A mode's diffusivity sums its couplings to the others by the heat flux, and we gave that sum's delta function a Gaussian's standard deviation of 0.58 meV, which is four spacings of the lower half of the modes. The modes have Bose–Einstein statistics, and the structure is frozen at every temperature. Anharmonicity, the long free paths of sound waves, any electrons' heat and a film's interfaces are left out.", "known_error": "It usually reads low, and it failed its check on changes. For about 35 chalcogenide glasses and films at room temperature, it gave a median of about 0.75 of the measured value, and 0.6 to 1.15 for eight in ten. Most bulk selenides read about 0.7, as did Ge₂Sb₂Te₅, the best-measured film, while one laboratory's films and two Te-rich glasses mostly read high. It followed the changes among bulk Ge–Ga–Se glasses, but among like tellurides it did worse than assuming none. Other temperatures are unchecked, and many such glasses soften or crystallise below 600 K.", "cautions": ["Some of these results are doubtful; see the notes after them."], "at_300_k_w_per_m_k": 0.16, "along_x_y_and_z_at_300_k_w_per_m_k": [0.156, 0.144, 0.18], "by_temperature_w_per_m_k": {"100 K": 0.145, "150 K": 0.153, "200 K": 0.157, "250 K": 0.159, "300 K": 0.16, "400 K": 0.161, "500 K": 0.162, "600 K": 0.162}, "notes_on_the_results": {"cautions": ["In this cell, some interpolated modes away from Γ are imaginary, and are left out."]}}, "run_times": ["r²SCAN+rVV10 relaxation, perturbation theory and Allen–Feldman sums in our DFT code (103 atoms): 705 s on 16 vCPUs (AMD EPYC)."]}